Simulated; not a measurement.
{"formula": "BaAgGe", "space_group": "Pmma", "property": "optical response and colour of a metal", "method": {"name": "r²SCAN", "program": "dft", "known_error": "In our tests on 21 metals, its reflectance near 633 nm missed the measured one by 4 percentage points in the median, but by 19 to 28 in copper, TiN and AuAl₂, and in an earlier test by 38 in VN."}, "notes": ["The spectrum is that of independent particles, without local fields or spin–orbit coupling. The free electrons' damping isn't calculated, but taken as 0.1 eV. The transitions between bands are smeared by 0.1 eV, and their lifetimes, which would smooth peaks and dips, are left out.", "A reflectance is a flat surface's at normal incidence, and the colour is that of its mirror reflection in daylight. They and ε are means over polarisations. The film is free-standing and has that mean ε, and the sunlight is AM1.5G. The sphere is far smaller than the wavelength, and a value for a range is a mean over photon energy. The dip is the lowest clear local minimum from 390 to 750 nm, and its place is only rough.", "r²SCAN puts the filled d bands of Ag too high, so any transitions from them begin too low, in a true metal by some tenths of an eV.", "The lowest plasmon is taken as the first energy at which ε₁ rises through zero with an ε₂ under 2, or under 5 if that zero is sharp. The strongest peak of energy loss can lie far higher. Over 8 eV ε₁ often grazes zero, so the plasmon can be many eV wide, and another zero could have counted. Its energy hasn't been tested against measurement."], "caution": "The crystal's structure or ground state is in some doubt; see the notes after the results.", "structure": {"cell": {"a": 4.29, "b": 4.814, "c": 8.415}, "sites": [["Ba", "2e", 0.25, 0, 0.234], ["Ag", "2f", 0.25, 0.5, 0.6006], ["Ge", "2f", 0.25, 0.5, 0.9158]], "relaxed_in": "r²SCAN", "starting_structure": "a calculated one from the Alexandria database"}, "values": {"unscreened_plasma_energy_of_free_electrons_eV": 3.44, "least_unscreened_plasma_energy_over_polarisations_eV": 2.58, "polarisation_of_plasmon_and_onset": "along a", "lowest_plasmon_eV": 9.46, "interband_onset_eV": null, "reflectance_percent": {"450 nm": 45, "550 nm": 40, "633 nm": 35, "650 nm": 35}, "permittivity_at_633_nm": {"ε1": 6.6, "ε2": 10}, "dip_in_reflectance": {"wavelength_nm": 690, "reflectance_percent": 34}, "interband_ε2": {"0.5 eV": 16, "0.75 eV": 17, "1 eV": 10, "1.25 eV": 13, "1.5 eV": 11, "2 eV": 10, "3 eV": 11, "5 eV": 5.1}, "colour_CIELAB": {"L*": 69, "a*": -3, "b*": -6, "C*": 7}, "sunlight_absorbed_by_an_opaque_piece_percent": 56, "daylight_through_a_10_nm_film_percent": 35, "width_of_hyperbolic_range_eV": 0.0, "absorption_of_a_small_sphere_in_water_um2_per_um3": {"400 to 700 nm": 16, "700 to 1350 nm": 9.1}, "mean_interband_ε2_from_800_to_2500_nm": 13}, "ground_state": {"method": "r²SCAN", "program": "dft", "energy_above_hull_meV_per_atom": 49, "magnetic_order": "none"}, "notes_on_the_results": {"notes": ["The free electrons' plasma energy is 3.44 eV (4.7 along a, 2.6 along b and 2.6 along c). The plasmon is given for light polarised along a, where the crystal conducts best. That polarisation's ε₁ first rises through zero at 1.46 eV, but with an ε₂ of 6.3 that is too damped to count as a plasmon. The lowest zero that is sharp, or has little loss, is the plasmon at 9.46 eV.", "Up to 8 eV, the mean ε₂ of the transitions between bands has local peaks of 17 at 0.6 eV, 14 at 1.3 eV and 14 at 2.6 eV. For light polarised along a, the ε₂ of the transitions between bands is already over 1 at 0.3 eV, the lowest energy that is looked at, so no onset is given. A clear window, in which it stays under 1 just above the plasmon, is looked for only where the plasmon lies under 5 eV.", "At 633 nm, by axis, ε is 9.7 + 13i along a, 5.1 + 4.8i along b and 4.8 + 13i along c. Depending on the polarisation, it reflects 40% along a, 24% along b and 41% along c, a contrast of 17 points.", "Between 0.5 and 5 eV, a small sphere of it in water absorbs with its most prominent peak at 1.72 eV, where its cross-section for each volume is 12 μm² per μm³ and ε is 2.7 + 7.5i for the polarisation that absorbs most. By 5 eV that cross-section has risen further, to 78. The sphere's plasmon needs ε₁ near −3.5 and a small ε₂.", "From 2.54 eV to 5.56 eV, ε₁ is negative for one polarisation and positive for another, and that is the widest of several such stretches. But to count as hyperbolic it has to be larger in size than ε₂ in both, and no such range is 0.05 eV wide. Within that stretch it comes nearest at 3.60 eV, where ε is −5.0 + 11i along a, 3.4 + 7.1i along b and −3.5 + 11i along c.", "The remaining notes are on the crystal's structure and ground state.", "Another structure of this formula, one from OQMD in space group Imm2, lies 16 meV per atom below the crystal."]}, "run_times": {"this_property": ["r²SCAN single point with independent-particle optics (6 atoms, 336 k-points, 168-point k-mesh for the optics, 102 bands, k·p interpolation between the k-points): 82 s on 4 vCPUs (Intel Xeon)."]}}